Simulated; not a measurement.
{"formula": "Pd16S7", "space_group": "I-43m", "property": "Bader charges", "method": {"name": "r²SCAN, with Bader's analysis of the density", "program": "our DFT code", "known_error": "In our tests on over 100 crystals, our DFT code's and VASP's mean charges of an element differed by 0.01 e in the median, and by about 0.3 e at most, in perchlorates, where our DFT code's match a calculation with all the electrons."}, "notes": ["Sites are numbered by element in the order of the structure's list, and are given only where an element's atoms differ by 0.05 e or more.", "A Bader charge is not an oxidation state: in a salt it's usually smaller, and in an alloy it also counts how the atoms share the space.", "Our own script averages the atoms' charges, and gives any maximum of the density on a bond between two like atoms of a non-metal or metalloid to those atoms.", "Electrons between the atoms, as in an electride, count as an atom's unless the density has a maximum there."], "structure": {"cell": {"a": 8.987}, "sites": [["Pd", "8c", 0.1158, 0.1158, 0.1158], ["Pd", "24g", 0.1692, 0.1692, 0.4174], ["S", "6b", 0, 0.5, 0.5], ["S", "8c", 0.3437, 0.3437, 0.3437]], "relaxed_in": "r²SCAN", "starting_structure": "a measured one from the Crystallography Open Database"}, "values": {"mean_charges_e": {"Pd": 0.17, "S": -0.38}, "charges_of_unlike_sites_e": {"S1": -0.35, "S2": -0.41}, "mean_basin_volumes_Å3": {"Pd": 15.8, "S": 15.8}}, "ground_state": {"method": "r²SCAN", "program": "our DFT code", "energy_above_hull_meV_per_atom": 0, "magnetic_order": "none"}, "run_times": {"this_property": ["Our DFT code, r²SCAN single point with Bader charges (23 atoms, 7×7×7 k-mesh): 13 s on 16 vCPUs (AMD EPYC)."]}}